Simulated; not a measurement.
{"formula": "AgCd2AlTe4", "space_group": "I-42m", "property": "large polarons", "method": {"name": "r²SCAN+rVV10, by Fröhlich's model and Feynman's solution of it, from the band masses, the Born charges and the vibrations at Γ, with the response to a field in r²SCAN", "program": "dft", "known_error": "In our tests on six simple semiconductors and halides, the electrons' coupling lay within 20% of the value that follows from measurements in five (listed by Devreese, arXiv:cond-mat/0004497) and was half of it in CuCl (whose measured phonon we took from memory), and holes, edges of d or f bands and compounds of Pb, Bi or Po weren't tested."}, "notes": ["Spin–orbit coupling is left out. Where an edge is made of the levels of Te, other than s levels, it can change that carrier's mass severalfold, and the other values change with the mass.", "Masses are in electron masses, at the polar phonons' energy from each band edge, and α is the Fröhlich coupling. The model leaves out short-range forces, which can trap a carrier whatever its α.", "The remaining notes are on the crystal's structure and ground state.", "r²SCAN+rVV10 puts Cu's and Ag's filled d levels too high, so such a compound's gap is typically 0.6 to 1.1 eV too narrow, and can close.", "With spin–orbit coupling a gap in r²SCAN+rVV10 is usually too narrow, so it needn't be nearer the real one than the gap without."], "caution": "Some of these results are doubtful; see the notes after them.", "values": {"electron_frohlich_coupling": 0.3, "electron_polaron_binding_meV": 6.4, "electron_polaron_mass_m_e": 0.12, "hole_frohlich_coupling": 0.647, "hole_polaron_binding_meV": 14, "hole_polaron_mass_m_e": 0.6, "mean_longitudinal_polar_phonon_meV": 21}, "structure": {"cell": {"a": 6.431, "c": 12.524}, "sites": [["Ag", "2a", 0, 0, 0], ["Cd", "4d", 0, 0.5, 0.25], ["Al", "2b", 0, 0, 0.5], ["Te", "8i", 0.239, 0.239, 0.3825]], "relaxed_in": "r²SCAN+rVV10", "starting_structure": "a calculated one, made by putting other elements into a structure from the Materials Project or the Crystallography Open Database and relaxing it with the learned potential PET-OMat"}, "ground_state": {"method": "r²SCAN+rVV10", "program": "dft", "energy_above_hull_meV_per_atom": 1, "magnetic_order": "none"}, "notes_on_the_results": {"notes": ["ε∞ is 7.53 and ε₀ is 10.1, and 1/ε∞ − 1/ε₀, as a mean over directions, is 0.0338. The longitudinal polar modes that screen most lie between 14 and 39 meV.", "Electrons, at Γ: the conductivity mass is 0.12, and α uses ⟨√m⟩² = 0.12. Summed over the polar modes, α is 0.30, and with a mean phonon of 21 meV the length √(ħ/2mω) is 39.2 Å. The polaron is bound by 6.4 meV, and its mass is 0.12.", "Holes, at Γ: the conductivity mass is 0.52, and α uses ⟨√m⟩² = 0.53. Summed over the polar modes, α is 0.65, and with a mean phonon of 21 meV the length √(ħ/2mω) is 18.6 Å. The polaron is bound by 13.7 meV, and its mass is 0.60. With the band's anisotropy, the coupling adds to the polaron's mass, to first order, as α = 0.80 would in a round band. By direction and band, the masses run from about 0.12 to 0.94 or more, so one mass stands for them only roughly.", "Each band within 0.12 eV of an edge is calculated out to 0.4 Å⁻¹ from it, and interpolated smoothly between the calculated directions. The conductivity mass is from the carriers' mean squared speed in those bands, by Boltzmann's weights. Their kT is set to two fifths of the phonons' energy, so that a parabolic band's current would be carried at that energy.", "For the coupling and the range of masses, a band is taken as a parabola in each direction, which understates α and the polaron's mass where it flattens further out. Where it doesn't reach the phonons' energy, the parabola is fitted where it comes nearest to that, and is rough. In the coupling, a split-off band counts by its Boltzmann factor at 300 K, or is left out if it's over 0.04 eV away and flat in some direction. A polaron's mass is the conductivity mass times the factor that Feynman's whole solution gives for the ellipsoid that best fits its band.", "With so narrow a calculated gap, ε∞ and a light band's mass can be far off, and the polarons' values with them."]}, "run_times": {"this_property": ["r²SCAN+rVV10 finite-difference Γ-point phonons with their ground state (8 atoms, 5×5×5 k-mesh): 2.4 min on 16 vCPUs (AMD EPYC).", "r²SCAN DFPT permittivity and Born charges with their ground state (8 atoms, 5×5×5 k-mesh, 10×10×10 k-mesh for the field's response in a reduced basis): 2.6 min on 16 vCPUs (AMD EPYC).", "r²SCAN+rVV10 single point with band energies, 3 runs (8 atoms, 32 k-points): from 26 s (bands at 5 k-points) to 2.5 min (bands at 169 k-points) on 4 vCPUs (Intel Xeon), summing to 3.6 min.", "Together these used 95 vCPU-minutes."]}}